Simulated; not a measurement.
{"formula": "BaZnMnTe3", "space_group": "Cmcm", "property": "dielectric response", "method": {"name": "r²SCAN+rVV10 finite displacements for the vibrations and the Born charges, by forces and Berry phases, and PBEsol+U (U = 3.9 eV on Mn) perturbation theory for the electronic permittivity, at 0 K, in its magnetic order", "program": "dft", "known_error": "In our tests on magnetic insulators, nearly all with a U, PBEsol's electronic permittivity on its own structures was typically 17% above the measured one (17 crystals, whose mean errors ran from 5 to 40%), and in CrN, where it stood in as it does here, both permittivities were about 35% above those of one measured film."}, "notes": ["The indices and the reflectance, at normal incidence, hold well below the gap and above the vibrations, and the polarisability is by Clausius and Mossotti's relation. A single permittivity is a mean over directions, and the single index and the reflectance follow from the mean electronic permittivity. The principal indices are listed lowest first, and the birefringence is their spread.", "Tensors have x along a and y in the plane of a and b, and a Born tensor is that of the atom at its site's listed position, with a row for each direction of the field. An element's sites are numbered in the structure's order.", "The listed frequencies are harmonic, at Γ and transverse, with each degenerate set given once. Stability away from Γ wasn't calculated.", "The values leave out spin–orbit coupling.", "The remaining notes are on the crystal's structure and ground state.", "Without a U, the gap in r²SCAN+rVV10 of a compound with moments on an open d shell can be several times too narrow.", "r²SCAN+rVV10 can choose the wrong magnetic order, or give one to a crystal that really has none."], "caution": "Some of these results are doubtful; see the notes after them.", "values": {"static_permittivity": 18.3, "electronic_permittivity": 9.02, "ionic_permittivity": 9.33, "refractive_index": 3.0, "principal_refractive_indices": [2.888, 3.041, 3.076], "birefringence": 0.187, "reflectance_below_the_gap": 0.25, "electronic_polarisability_Å3_per_formula_unit": 31.2, "static_permittivity_tensor": [[19.2, 0, 0], [0, 15.4, 0], [0, 0, 20.5]], "electronic_permittivity_tensor": [[9.25, 0, 0], [0, 8.34, 0], [0, 0, 9.46]], "born_charges_e": [{"site": "Ba", "mean": 2.94, "tensor": [[2.61, 0, 0], [0, 3.47, 0], [0, 0, 2.76]]}, {"site": "Zn", "mean": 1.86, "tensor": [[2.13, 0, 0], [0, 1.24, 0], [0, 0, 2.21]]}, {"site": "Mn", "mean": 2.6, "tensor": [[3.03, 0, 0], [0, 1.83, 0.21], [0, 0.2, 2.93]]}, {"site": "Te1", "mean": -2.54, "tensor": [[-2.94, 0, 0], [0, -2.29, 0], [0, 0, -2.39]]}, {"site": "Te2", "mean": -2.43, "tensor": [[-2.42, 0, 0], [0, -2.13, 0.03], [0, 0.02, -2.75]]}], "infrared_active_frequencies_cm-1": [36, 62, 66, 81, 83, 86, 88, 103, 108, 113, 117, 132, 136, 154, 185, 190], "permittivity_that_each_adds": [0.21, 0.0, 0.14, 0.0, 0.11, 0.95, 1.72, 2.91, 1.66, 0.0, 0.5, 0.15, 0.19, 0.41, 0.2, 0.16], "other_optical_frequencies_cm-1": [40, 49, 51, 53, 62, 64, 66, 75, 82, 91, 100, 110, 117, 136, 153, 171, 188], "highest_polar_longitudinal_frequency_cm-1": 197}, "structure": {"cell": {"a": 4.37, "b": 14.768, "c": 11.13}, "sites": [["Ba", "4c", 0, 0.244, 0.25], ["Zn", "4c", 0, 0.534, 0.25], ["Mn", "4a", 0, 0, 0], ["Te", "4c", 0, 0.9295, 0.25], ["Te", "8f", 0, 0.3691, 0.5526]], "relaxed_in": "r²SCAN+rVV10", "starting_structure": "a calculated one from the Open Quantum Materials Database"}, "ground_state": {"method": "r²SCAN+rVV10", "program": "dft", "energy_above_hull_meV_per_atom": 61, "magnetic_order": "antiferromagnetic"}, "notes_on_the_results": {"notes": ["Perturbation theory here doesn't take r²SCAN with spin, so the electronic permittivity is PBEsol+U's, on the same structure. HSE06 gave no electronic permittivity. The response to a field didn't converge with the k-points of our usual mesh, and no finer one was run. So PBEsol stood in for HSE06, with a U of 3.9 eV on Mn. In our tests PBEsol+U's value was 8 to 34% above HSE06's in seven magnets, and 81% in one with a narrow gap, so it doesn't compare well with another crystal's in HSE06.", "Of the 9.33 that the ions add to the mean permittivity, 2.91 comes from the vibration at 103 cm⁻¹ (kinetic energy 53% Mn, 32% Te and 15% Ba), 1.72 from that at 88 cm⁻¹ (67% Ba and 28% Te) and 1.66 from that at 108 cm⁻¹ (65% Mn and 32% Te). The lowest vibration that adds 0.1 or more is at 36 cm⁻¹ (55% Te, 26% Ba and 15% Mn), and adds 0.21. The polar vibrations' mean frequency, weighted by what each adds and taken over inverse squares, is 94 cm⁻¹.", "The lowest optical vibration's kinetic energy is 55% Te, 26% Ba and 15% Mn, and the highest one's 59% Zn, 25% Te and 14% Mn.", "With so narrow a gap the electronic permittivity can be far off.", "The structure's symmetry forbids piezoelectricity.", "For comparison, the crystal was relaxed again and calculated wholly in PBEsol, with a U of 3.9 eV on Mn, without dispersion forces. Its volume there is 1.9% smaller. Its gap on the k-mesh is then 0.95 eV. That gives a mean electronic permittivity of 9.19 and a static one of 18.1, with the lowest vibration at 33 cm⁻¹. That relaxation, and any run in PBEsol with phonons or Berry phases, count in this record's times, but not in its values.", "A separate calculation in HSE06, on the structure that is given, and free to go on to a finer k-mesh, gave a mean electronic permittivity of 7.64."]}, "run_times": {"this_property": ["r²SCAN+rVV10 finite-difference Γ-point phonons with their ground state (12 atoms, 80 k-points, spin-polarised): 6.9 min on 16 vCPUs (Intel Xeon).", "r²SCAN+rVV10 single point with Berry-phase polarisation, 16 runs (12 atoms, 324 k-points, spin-polarised): 34 s to 3.2 min each on 16 vCPUs, summing to 29 min.", "HSE06 single point (12 atoms, 24 k-points, spin-polarised): 2.2 min on 16 vCPUs (Intel Xeon).", "HSE06 DFPT permittivity and Born charges with their ground state (12 atoms, 24 k-points, spin-polarised): 37 min on 32 vCPUs (Intel Xeon).", "PBEsol+U single point (12 atoms, 24 k-points, spin-polarised): 32 s on 4 vCPUs (Intel Xeon).", "PBEsol+U single point, 2 runs (12 atoms, 120 k-points, spin-polarised): 12 to 13 s each on 16 vCPUs.", "PBEsol+U single point with band energies, 6 runs (12 atoms, 120 k-points, spin-polarised): from 15 s (bands at 21 k-points) to 31 s (bands at 96 k-points) on 16 vCPUs, summing to 2.2 min.", "PBEsol+U DFPT permittivity and Born charges with their ground state (12 atoms, 80 k-points, 320-point k-mesh for the field's response in a reduced basis, spin-polarised): 11 min on 16 vCPUs (Intel Xeon).", "PBEsol+U relaxation (12 atoms, 81 k-points, spin-polarised, 6 steps): 12 s on 16 vCPUs (AMD EPYC).", "PBEsol+U DFPT Γ-point phonons, permittivity and Born charges with their ground state (12 atoms, 80 k-points, 320-point k-mesh for the field's response in a reduced basis, spin-polarised): 36 min on 16 vCPUs (Intel Xeon).", "Together these used 43 vCPU-hours."]}}